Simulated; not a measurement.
{"formula": "C8H12Br4CuN6", "space_group": "P2_1/c", "property": "refractive index and optical absorption", "method": {"name": "r²SCAN+rVV10 by independent particles, moved to HSE06's gap, without excitons, local fields, phonons or spin–orbit coupling", "program": "dft", "known_error": "We have no test on magnets, and in our tests on 54 other crystals with direct gaps over 1.2 eV, it missed the refractive index measured below the gap by 3% on average."}, "notes": ["The onsets share the error of HSE06's gap. In our tests on 44 magnetic insulators of 3d metals, HSE06 missed the measured gap, mostly an edge of absorption, by 0.7 eV on average, and was usually too wide.", "The remaining notes are on the crystal's structure and ground state.", "r²SCAN binds monovalent Cu in halides too weakly against divalent Cu and the metal, by 0.3 to 0.5 eV for each Cu atom in our tests against measurement. So it makes the real CuCl, CuBr and CuI unstable, and halides with less Cu too stable.", "Without a U, the gap in r²SCAN+rVV10 of a compound with moments on an open d shell can be several times too narrow.", "r²SCAN+rVV10 can choose the wrong magnetic order, or give one to a crystal that really has none."], "caution": "Some of these results are doubtful; see the notes after them.", "values": {"refractive_index_at_long_wavelengths": 1.9, "electronic_permittivity": 3.62, "refractive_index_at_589_nm": 2.04, "refractive_index_at_589_nm_by_polarisation": {"along b": 1.94, "at 49° from a": 1.98, "at 38° from c": 2.19}, "birefringence_at_long_wavelengths": 0.204, "birefringence_at_589_nm": 0.243, "abbe_number": null, "onset_of_direct_absorption_at_1_per_μm_eV": 2.34, "onset_above_band_gap_eV": 0.04, "onset_of_direct_absorption_at_10_per_μm_eV": 2.36, "direct_absorption_at_589_nm_per_μm": 0, "efficiency_of_an_ideal_solar_cell_0.5_μm_thick_by_direct_absorption_percent": 9.7}, "structure": {"cell": {"a": 7.215, "b": 13.764, "c": 7.303, "beta": 100.84}, "sites": [["Cu", "2a", 0, 0, 0], ["C", "4e", 0.1289, 0.2425, 0.532], ["C", "4e", 0.3693, 0.1626, 0.9698], ["C", "4e", 0.3938, 0.1671, 0.4452], ["C", "4e", 0.4747, 0.2437, 0.9352], ["N", "4e", 0.0343, 0.7338, 0.9128], ["N", "4e", 0.2004, 0.1687, 0.0151], ["N", "4e", 0.2225, 0.1612, 0.4927], ["H", "4e", 0.095, 0.7041, 0.376], ["H", "4e", 0.0899, 0.6683, 0.8857], ["H", "4e", 0.1611, 0.0943, 0.4964], ["H", "4e", 0.3888, 0.7358, 0.6034], ["H", "4e", 0.4236, 0.0897, 0.9585], ["H", "4e", 0.4557, 0.0989, 0.4143], ["Br", "4e", 0.1757, 0.5511, 0.2527], ["Br", "4e", 0.2586, 0.5572, 0.7374]], "relaxed_in": "r²SCAN+rVV10", "starting_structure": "a measured one from the Crystallography Open Database"}, "ground_state": {"method": "r²SCAN+rVV10", "program": "dft", "energy_above_hull_meV_per_atom": 168, "magnetic_order": "antiferromagnetic"}, "notes_on_the_results": {"notes": ["Every transition is moved up by 1.28 eV, which makes the least direct gap 2.34 eV, as in HSE06. The band gap in HSE06 is 2.30 eV, and without phonons nothing is absorbed between the two.", "The transition across r²SCAN+rVV10's least direct gap is forbidden or nearly so: its Kane energy 2|p|²/m is under 0.01 eV. The first transition at that point whose mean Kane energy is 1 eV or more lies 2.38 eV higher. But absorption is strong just above that gap, so the transition across the least direct gap doesn't describe the edge.", "Some polarisation reaches 1 per μm at 2.34 eV, but from 2.47 to 2.70 eV none does, and only at 2.89 eV do they all. The first polarisation lies at 5° from c and the last along b, 90° apart. In between, the strongest absorption falls back to 0.00 per μm, at 2.57 eV.", "Up to 9 eV, the mean ε₂, smoothed by 0.1 eV, has 7 peaks, of which the lowest in energy and the most prominent are 1.2 at 3.0 eV, 3.5 at 4.7 eV, 3.1 at 6.5 eV and 3.3 at 7.5 eV.", "The mean index doesn't rise from 656 nm to 486, where it is 1.99 and 1.97, so it has no Abbe number.", "Sunlight (AM1.5G) offers 9.0 mA/cm² above the band gap of 2.30 eV, of which a film 500 nm thick on a mirror, with no reflection at its front, absorbs 5.3. With only the radiative loss of a perfect absorber with that gap, a film's efficiency would be 9.7%. That is as uncertain as the absorption near the edge.", "The shift exceeds the gap that it corrects, so the strength of the absorption near the edge is uncertain. Where that absorption is strong, the index is uncertain too, even at long wavelengths. In a magnet one shift for all transitions is crude, and those within an ion's own shell, which colour many such crystals, are missing. Local fields, which are strong in a molecule or a molecular ion, would lower the index most along its bonds, and can halve the birefringence.", "A weaker band lies below the main absorption, and the onset at 1 per μm may be either's."]}, "run_times": {"this_property": ["HSE06 single point with band energies (124 atoms, 4 k-points, bands at 2 k-points, spin-polarised): 3.0 min on 32 vCPUs (Intel Xeon).", "r²SCAN+rVV10 single point with independent-particle optics (124 atoms, 32 k-points, 566 bands, k·p interpolation between the k-points, spin-polarised): 17 min on 16 vCPUs (Intel Xeon).", "r²SCAN+rVV10 single point with independent-particle optics (124 atoms, 32 k-points, 1 k-point for the optics, 151 empty bands, spin-polarised): 14 min on 16 vCPUs (Intel Xeon).", "Together these used 9.8 vCPU-hours."]}}